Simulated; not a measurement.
{"material": "amorphous SiO₂/largely crystalline HfO₂ with an oxide layer of 50% Po and 50% Ti", "family": "dipole layers between amorphous silica and largely crystalline hafnia", "design": {"dopant": "Po", "codopant": "Ti", "share": 50}, "added_cations_1e14_per_cm2": {"Po": 3.63, "Ti": 3.63}, "method": "Learned potentials made this structure. NEP89 quenched the two films, and PET-MAD relaxed them, and then, with every mass set to 25 u, melted the middle of the stack at 5000 K, held it at 3200 K for 4.5 ps, cooled it to 1400 K in 9 ps and then to 100 K, and relaxed it. r²SCAN at 500 eV (PAW, Γ point, dipole correction) then relaxed it for up to 12 steps, towards 0.12 eV/Å. Atoms tagged 0 stayed where the potentials put them, and those tagged 2 moved as one body. The undoped stacks' and crystalline oxides' values were calculated beforehand in the DFT code, with the same PAW files. A threshold shift is the vacuum step of a blank, which is the same stack with a layer of HfO₂, less this stack's.", "check_against_measurements": "This method missed its check: for six elements, differences between mean shifts were 0.32 V off, where 0.25 was allowed and predicting no change gives 0.44. That supports a large change's direction, and not its size. The other quantities are unchecked. No measured shift was compared for Po. Measured with Ti alone, in other stacks: about +0.25 V for 1 nm of its oxide (Maeng et al., Applied Physics Letters 96, 082905, 2010).", "limits": "There is no silicon channel, gate metal or fixed charge, and the layer was put at the interface by hand. The potentials have no explicit long-range electrostatics. PET-MAD's energies favour large dipoles more than r²SCAN's do, so it probably exaggerates differences between layers. The slab's free faces can set its gap. The melt's height is fixed by an assumed volume for each oxide, which the added thickness mostly repeats.", "note": "This is one small glass. Its step scatters from glass to glass by 0.6 to 1.2 V, depending on the layer, so only the mean of many is a prediction. A state's shares are as the DFT code divides it among the atoms, and another division would give other shares.", "zero_of_the_shifts": "The blank only adds HfO₂ to HfO₂, which should shift nothing, yet its vacuum step lies 0.26 ± 0.05 V from that of the stack with no layer, for an unknown cause. So the zero of these shifts is unsure by about that much, and those from the blank were mostly more negative than the measured ones.", "threshold_shift_of_all_cells_V": {"mean": -0.823, "standard_error": 0.069, "cells": 125, "mean_from_the_stack_with_no_layer": -0.55}, "r2SCAN": {"vacuum_step_hafnia_less_silica_eV": 0.272, "slab_gap_eV": 2.672, "highest_filled_state_shares": {"O": 0.96, "Si": 0.0, "Hf": 0.04, "Ti": 0.0, "Po": 0.0}, "lowest_empty_state_shares": {"O": 0.26, "Si": 0.0, "Hf": 0.03, "Ti": 0.62, "Po": 0.09}, "threshold_shift_V": -1.916, "largest_force_left_eV_per_angstrom": 0.057, "dopants": {"Po": {"effective_coordination_number": 4.14, "oxygen_bond_angstrom": 2.099, "share_of_its_oxygens_on_Si": 0.29, "share_of_its_oxygens_on_Hf": 0.59}, "Ti": {"effective_coordination_number": 4.47, "oxygen_bond_angstrom": 1.879, "share_of_its_oxygens_on_Si": 0.28, "share_of_its_oxygens_on_Hf": 0.61}}, "Si_O_Si_bridges": 43, "oxygens_on_one_Si": 9, "O_O_bonds": 0}, "structure_from_the_learned_potentials": {"cell_angstrom": [10.5, 10.5, 29.0], "elements": "O O O O O O Si Si Si O O O Si O Si Si Si Si O O O O O Si O O O Si O O Si O O O Si O O O Si O O Si O O O O O Si Si O Si O O O O O Si O O Si O Si O Si Si Si O O Si O O O O Hf Hf O Hf Hf O O Hf O O O Hf O O O O O O O Hf O Hf O O O O O Hf Hf O O O Hf Hf Hf O Hf O Hf O O O Hf O Hf O O O O O Hf O O O O O Hf O O Hf O Hf O O O Hf O O Hf Hf O O Ti O O O O O O Po O O Ti O Ti O O O Po O O Po Ti O Po", "tags": "110011000000110100011000011101011011011011000001000010111000010101010111122221121222212121222121212221222112111121121212212111122212111111112212111111111111111111111111", "positions_angstrom": [[10.486, 5.457, 12.462], [3.391, 5.103, 10.39], [2.245, 6.961, 5.864], [9.739, 0.756, 5.077], [1.024, 1.137, 11.085], [6.787, 10.046, 10.088], [4.377, 3.445, 6.645], [8.325, 4.834, 6.426], [2.793, 5.748, 6.792], [3.972, 4.904, 6.013], [1.731, 2.239, 8.715], [9.006, 8.667, 5.405], [3.745, 0.894, 11.557], [2.979, 9.998, 11.878], [6.05, 4.673, 8.653], [7.662, 0.385, 11.163], [5.438, 9.182, 6.481], [8.047, 7.608, 6.202], [8.058, 1.578, 6.848], [2.999, 2.554, 11.112], [3.756, 7.754, 10.446], [2.16, 9.079, 7.614], [0.265, 2.458, 6.654], [9.608, 6.411, 8.436], [4.755, 3.789, 8.205], [6.957, 3.806, 9.637], [2.7, 7.559, 12.9], [0.064, 10.318, 10.954], [3.973, 8.956, 5.806], [3.115, 5.68, 15.53], [6.451, 1.424, 6.726], [7.042, 1.849, 11.417], [4.558, 1.407, 12.83], [10.213, 9.863, 7.284], [9.801, 4.814, 11.196], [0.359, 3.656, 10.566], [1.187, 9.284, 5.207], [5.571, 6.062, 9.359], [4.979, 1.915, 14.35], [9.506, 5.06, 7.538], [9.477, 5.903, 9.984], [3.759, 4.113, 11.623], [5.422, 9.258, 8.125], [1.712, 4.614, 7.264], [3.032, 2.526, 6.532], [6.487, 8.022, 6.075], [5.645, 2.652, 6.014], [3.972, 6.403, 9.586], [9.346, 2.083, 5.988], [3.34, 6.514, 8.105], [2.411, 8.58, 6.079], [6.914, 4.845, 7.272], [7.581, 9.858, 12.417], [8.411, 7.38, 7.811], [0.641, 9.449, 9.739], [9.142, 0.477, 10.536], [1.425, 2.48, 10.298], [0.404, 7.352, 8.208], [8.251, 6.157, 5.489], [1.647, 2.975, 7.286], [6.047, 0.08, 5.922], [3.587, 8.451, 11.951], [5.942, 1.275, 8.259], [6.93, 3.445, 11.207], [10.173, 9.781, 5.663], [5.574, 0.002, 9.151], [8.738, 3.546, 5.504], [4.413, 0.576, 10.129], [0.667, 8.96, 8.228], [2.873, 4.526, 12.875], [4.01, 3.116, 14.819], [5.384, 3.87, 11.704], [3.093, 0.262, 17.622], [2.15, 4.445, 22.39], [9.147, 4.439, 22.397], [0.398, 0.304, 22.099], [0.404, 7.028, 23.492], [7.543, 5.16, 19.492], [5.779, 9.555, 20.299], [7.401, 5.554, 22.112], [7.496, 8.719, 19.657], [7.401, 0.305, 22.106], [5.653, 5.885, 23.923], [0.383, 3.025, 21.908], [3.9, 1.776, 23.492], [9.163, 4.343, 20.335], [2.148, 0.636, 23.909], [8.449, 6.924, 16.677], [5.647, 3.073, 23.876], [4.615, 1.567, 19.217], [2.158, 8.328, 23.855], [3.917, 8.278, 21.903], [0.395, 1.777, 23.491], [8.974, 2.249, 15.853], [3.908, 7.03, 23.491], [1.493, 1.742, 19.288], [9.154, 8.326, 23.869], [8.361, 4.712, 15.185], [2.154, 5.889, 23.915], [2.142, 3.075, 23.858], [5.654, 9.69, 22.387], [0.322, 3.418, 19.521], [9.15, 0.63, 23.916], [3.903, 0.305, 22.097], [5.658, 8.327, 23.866], [8.664, 1.12, 17.595], [4.858, 7.016, 17.925], [5.653, 4.44, 22.399], [5.598, 7.377, 16.168], [1.725, 1.681, 17.133], [2.073, 9.829, 20.299], [4.003, 3.473, 19.483], [5.645, 0.63, 23.914], [10.443, 9.372, 12.247], [4.285, 5.117, 18.085], [7.398, 1.776, 23.499], [0.255, 5.441, 18.533], [9.149, 9.69, 22.389], [6.513, 6.975, 19.068], [9.156, 5.883, 23.92], [3.908, 3.026, 21.91], [5.462, 9.83, 17.849], [3.905, 5.552, 22.107], [3.924, 9.95, 19.441], [0.385, 8.555, 18.584], [2.177, 4.197, 20.187], [0.62, 4.387, 15.162], [9.141, 3.074, 23.874], [7.396, 3.023, 21.913], [2.152, 9.694, 22.383], [6.758, 1.924, 17.198], [0.4, 5.551, 22.106], [9.811, 8.375, 16.815], [8.091, 4.391, 17.779], [0.34, 0.059, 19.546], [9.158, 9.685, 20.342], [0.402, 6.851, 16.108], [8.232, 9.642, 17.906], [9.904, 5.135, 16.645], [5.762, 4.339, 20.16], [0.398, 8.276, 21.906], [7.406, 7.03, 23.498], [7.011, 6.4, 15.251], [7.407, 8.275, 21.908], [8.338, 4.15, 11.692], [4.035, 4.333, 16.2], [3.353, 2.956, 17.398], [7.971, 7.95, 13.941], [9.378, 1.706, 19.32], [9.204, 0.925, 13.464], [5.115, 8.702, 12.473], [4.848, 0.734, 15.429], [6.858, 7.671, 12.224], [6.502, 2.519, 14.411], [0.34, 3.248, 17.504], [7.248, 3.343, 15.886], [6.182, 6.18, 13.383], [4.983, 0.882, 17.282], [5.912, 4.682, 15.974], [3.542, 8.111, 18.784], [8.89, 6.988, 19.818], [10.27, 2.579, 14.25], [1.229, 1.582, 15.161], [9.801, 9.485, 15.239], [0.464, 6.974, 19.884], [9.189, 9.661, 13.582], [0.117, 0.293, 17.495], [1.686, 5.955, 13.96]]}, "structure_after_r2SCAN": {"cell_angstrom": [10.5, 10.5, 29.0], "elements": "O O O O O O Si Si Si O O O Si O Si Si Si Si O O O O O Si O O O Si O O Si O O O Si O O O Si O O Si O O O O O Si Si O Si O O O O O Si O O Si O Si O Si Si Si O O Si O O O O Hf Hf O Hf Hf O O Hf O O O Hf O O O O O O O Hf O Hf O O O O O Hf Hf O O O Hf Hf Hf O Hf O Hf O O O Hf O Hf O O O O O Hf O O O O O Hf O O Hf O Hf O O O Hf O O Hf Hf O O Ti O O O O O O Po O O Ti O Ti O O O Po O O Po Ti O Po", "tags": "110011000000110100011000011101011011011011000001000010111000010101010111122221121222212121222121212221222112111121121212212111122212111111112212111111111111111111111111", "positions_angstrom": [[10.555, 5.482, 12.455], [3.418, 5.073, 10.372], [2.245, 6.961, 5.864], [9.739, 0.756, 5.077], [1.011, 1.143, 11.093], [6.764, 10.044, 10.11], [4.377, 3.445, 6.645], [8.325, 4.834, 6.426], [2.793, 5.748, 6.792], [3.972, 4.904, 6.013], [1.731, 2.239, 8.715], [9.006, 8.667, 5.405], [3.777, 0.879, 11.526], [3.024, 9.993, 11.887], [6.05, 4.673, 8.653], [7.688, 0.381, 11.153], [5.438, 9.182, 6.481], [8.047, 7.608, 6.202], [8.058, 1.578, 6.848], [3.019, 2.52, 11.094], [3.78, 7.738, 10.462], [2.16, 9.079, 7.614], [0.265, 2.458, 6.654], [9.608, 6.411, 8.436], [4.755, 3.789, 8.205], [6.993, 3.826, 9.616], [2.732, 7.564, 12.918], [0.075, 10.308, 10.93], [3.973, 8.956, 5.806], [3.294, 5.621, 15.479], [6.451, 1.424, 6.726], [7.112, 1.862, 11.357], [4.678, 1.385, 12.731], [10.213, 9.863, 7.284], [9.848, 4.838, 11.207], [0.401, 3.671, 10.566], [1.187, 9.284, 5.207], [5.579, 6.067, 9.348], [5.178, 1.86, 14.238], [9.506, 5.06, 7.538], [9.493, 5.918, 9.984], [3.808, 4.084, 11.607], [5.422, 9.258, 8.125], [1.712, 4.614, 7.264], [3.032, 2.526, 6.532], [6.487, 8.022, 6.075], [5.645, 2.652, 6.014], [3.979, 6.397, 9.59], [9.346, 2.083, 5.988], [3.34, 6.514, 8.105], [2.411, 8.58, 6.079], [6.914, 4.845, 7.272], [7.612, 9.887, 12.428], [8.411, 7.38, 7.811], [0.704, 9.482, 9.715], [9.146, 0.407, 10.464], [1.441, 2.476, 10.302], [0.404, 7.352, 8.208], [8.251, 6.157, 5.489], [1.647, 2.975, 7.286], [6.047, 0.08, 5.922], [3.632, 8.442, 11.975], [5.942, 1.275, 8.259], [6.985, 3.456, 11.188], [10.173, 9.781, 5.663], [5.575, -0.001, 9.148], [8.738, 3.546, 5.504], [4.375, 0.558, 10.07], [0.667, 8.96, 8.228], [2.945, 4.464, 12.865], [4.223, 3.052, 14.751], [5.43, 3.854, 11.663], [3.42, 0.187, 17.478], [2.495, 4.322, 22.239], [9.492, 4.316, 22.245], [0.743, 0.181, 21.948], [0.748, 6.906, 23.341], [7.847, 5.066, 19.401], [6.11, 9.454, 20.141], [7.746, 5.431, 21.96], [7.826, 8.604, 19.541], [7.746, 0.182, 21.954], [5.997, 5.762, 23.772], [0.727, 2.903, 21.756], [4.244, 1.653, 23.34], [9.512, 4.266, 20.18], [2.493, 0.513, 23.758], [8.719, 6.85, 16.543], [5.992, 2.95, 23.725], [4.944, 1.474, 19.035], [2.503, 8.206, 23.704], [4.262, 8.155, 21.752], [0.739, 1.654, 23.34], [9.224, 2.146, 15.674], [4.253, 6.908, 23.34], [1.815, 1.623, 19.144], [9.498, 8.203, 23.718], [8.589, 4.616, 15.074], [2.499, 5.766, 23.764], [2.486, 2.952, 23.706], [5.998, 9.568, 22.236], [0.645, 3.301, 19.399], [9.494, 0.508, 23.765], [4.247, 0.182, 21.946], [6.003, 8.204, 23.715], [9.017, 1.071, 17.489], [5.157, 6.949, 17.838], [5.998, 4.317, 22.248], [5.852, 7.25, 16.054], [2.021, 1.572, 17.006], [2.402, 9.715, 20.153], [4.314, 3.37, 19.366], [5.989, 0.507, 23.763], [10.472, 9.279, 12.16], [4.592, 5.05, 17.984], [7.742, 1.654, 23.347], [0.613, 5.332, 18.371], [9.494, 9.567, 22.238], [6.817, 6.871, 18.958], [9.501, 5.76, 23.769], [4.252, 2.903, 21.759], [5.776, 9.694, 17.687], [4.25, 5.43, 21.955], [4.248, 9.872, 19.326], [0.693, 8.414, 18.429], [2.497, 4.098, 20.042], [0.813, 4.28, 15.08], [9.485, 2.951, 23.723], [7.74, 2.901, 21.762], [2.496, 9.572, 22.232], [7.074, 1.814, 17.026], [0.744, 5.428, 21.954], [10.061, 8.328, 16.689], [8.374, 4.313, 17.67], [0.668, -0.082, 19.419], [9.51, 9.526, 20.199], [0.641, 6.777, 15.906], [8.555, 9.573, 17.78], [10.126, 5.036, 16.565], [6.079, 4.224, 20.018], [0.742, 8.153, 21.755], [7.75, 6.908, 23.347], [7.256, 6.3, 15.129], [7.752, 8.152, 21.757], [8.387, 4.159, 11.673], [4.258, 4.288, 16.131], [3.549, 2.943, 17.321], [8.099, 7.933, 13.852], [9.707, 1.565, 19.244], [9.404, 0.921, 13.282], [5.168, 8.663, 12.491], [5.112, 0.646, 15.278], [6.916, 7.694, 12.198], [6.705, 2.456, 14.23], [0.517, 3.058, 17.381], [7.474, 3.227, 15.726], [6.361, 6.114, 13.272], [5.31, 0.747, 17.138], [6.154, 4.559, 15.86], [3.827, 8.051, 18.648], [9.203, 6.871, 19.636], [10.557, 2.48, 14.143], [1.513, 1.486, 15.02], [9.971, 9.48, 15.138], [0.757, 6.855, 19.736], [9.275, 9.659, 13.516], [0.428, 0.181, 17.36], [1.804, 5.932, 14.002]]}, "run_times": ["melt and quench of 2 cells with the learned potential PET-MAD, 64 runs (168 atoms): 2,137 to 4,847 s each on 4 vCPUs (AMD EPYC, Intel Xeon).", "r²SCAN relaxation, 127 runs (168 atoms): 443 to 2,405 s each on 16 vCPUs (AMD EPYC, Intel Xeon).", "HSE06 single point, 4 runs (168 atoms): 873 to 1,854 s each on 16 vCPUs (AMD EPYC, Intel Xeon)."]}